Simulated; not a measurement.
{"material": "amorphous Ti₈₄Te₁₆ oxide", "nominal_atomic_percent": {"O": 66.67, "Te": 5.33, "Ti": 28.0}, "how_its_cells_were_made": "The learned potential PET-MAD-S 1.6 cooled 6 melts of about 100 atoms (starting temperature 2900 to 3200 K) at 63 to 71 K/ps, with its pressure corrected to DFT's, to 45% of their starting temperature, and then to 300 K in a few ps. VASP, in r²SCAN+rVV10 without spin, then relaxed each glass's atoms and volume at 0 K. Springs kept the hot anions from pairing. So fast a quench leaves more disorder than a real glass has, and the composition may really crystallise or unmix.", "cell": "Number 2 of 6. One cell's values scatter about the glass's.", "atoms_in_the_cell": {"O": 68, "Te": 6, "Ti": 28}, "structure": {"method": "A learned potential's quench, last relaxed in r²SCAN+rVV10 by our DFT code.", "cubic_cell_side_angstrom": 10.906, "positions_angstrom": {"O": [[0.27, 4.24, 6.15], [2.65, 9.83, 0.76], [3.9, 6.45, 3.37], [3.82, 7.65, 0.8], [7.11, 4.3, 9.53], [0.13, 10.52, 6.12], [10.11, 2.02, 7.26], [0.31, 0.58, 0.51], [8.89, 10.65, 10.26], [7.45, 1.68, 9.44], [6.72, 3.35, 6.46], [3.76, 1.61, 1.62], [8.86, 4.83, 7.43], [0.01, 8.2, 7.42], [9.99, 3.31, 2.75], [8.77, 1.83, 1.05], [5.43, 0.73, 7.5], [2.41, 1.08, 10.01], [10.59, 0.95, 4.16], [4.59, 2.26, 4.93], [1.06, 9.03, 9.71], [4.84, 5.04, 5.58], [9.55, 2.95, 9.51], [2.7, 4.34, 1.83], [0.51, 4.81, 0.2], [7.01, 8.68, 6.45], [4.22, 7.61, 5.84], [3.19, 4.13, 9.93], [7.91, 8.99, 1.29], [1.39, 0.24, 2.7], [6.53, 9.81, 8.61], [6.55, 6.64, 2.04], [7.99, 8.68, 3.9], [6.33, 3.19, 0.65], [10.85, 8.64, 0.97], [9.07, 6.9, 5.74], [5.07, 3.78, 2.98], [8.42, 0.35, 7.41], [1.25, 6.77, 5.31], [1.2, 3.38, 8.67], [7.97, 0.04, 5.15], [5.38, 8.91, 3.42], [5.1, 4.79, 8.32], [4.99, 5.21, 0.66], [10.77, 10.85, 8.76], [10.78, 8.95, 3.8], [6.8, 0.45, 2.61], [6.65, 7.44, 10.29], [0.79, 5.14, 3.53], [9.94, 6.89, 2.8], [2.18, 6.74, 10.07], [8.24, 4.67, 1.11], [0.03, 5.61, 8.54], [9.46, 10.63, 2.15], [2.64, 5.59, 7.31], [1.69, 6.89, 1.85], [6.21, 10.85, 0.13], [8.52, 7.48, 8.51], [8.82, 2.56, 5.06], [2.71, 0.04, 5.24], [7.33, 4.37, 3.72], [6.6, 6.36, 7.07], [4.79, 2.23, 9.58], [5.51, 10.64, 5.31], [1.13, 2.46, 1.77], [3.08, 1.88, 7.28], [2.23, 8.72, 3.85], [4.81, 7.57, 8.39]], "Te": [[7.34, 7.3, 5.18], [1.89, 5.01, 5.59], [6.13, 8.21, 1.02], [1.01, 9.72, 7.73], [3.38, 2.87, 2.92], [9.24, 4.17, 4.28]], "Ti": [[9.74, 6.75, 7.55], [9.53, 0.93, 5.76], [6.79, 10.56, 6.77], [10.58, 10.0, 10.64], [1.9, 8.15, 0.35], [3.55, 6.12, 1.65], [5.94, 0.72, 9.44], [1.18, 10.37, 4.31], [0.79, 7.2, 3.51], [5.76, 3.74, 4.94], [6.69, 10.21, 3.91], [9.46, 8.6, 2.51], [2.23, 0.62, 0.91], [1.53, 5.15, 9.62], [6.53, 4.73, 1.83], [7.0, 4.62, 7.71], [0.71, 4.24, 1.89], [10.41, 3.75, 7.95], [9.23, 1.15, 8.85], [7.86, 0.18, 1.06], [5.15, 4.03, 10.07], [6.61, 7.97, 8.51], [8.1, 3.29, 10.87], [2.84, 2.45, 8.99], [4.44, 6.26, 7.2], [3.93, 8.1, 4.18], [4.07, 0.94, 6.06], [10.5, 1.3, 2.3]]}}, "density": {"method": "The volume that VASP's r²SCAN+rVV10 gave after the learned potential's quench.", "known_error": "It was 4% from the measured density (root mean square) in 45 oxide glasses and dense films.", "g_per_cm3": 4.09}, "thermal_conductivity": {"method": "Calculated by the harmonic theory of Allen and Feldman, in r²SCAN+rVV10 without spin, by our plane-wave PAW DFT code. That relaxed the cell's atoms again at its volume, to 0.003 eV/Å, and found its force constants by perturbation theory, at 500 eV and Γ. They were interpolated to 4×4×4 wavevectors, with the long-ranged forces of the Born charges. A mode's diffusivity sums its couplings to the others by the heat flux, and we gave that sum's delta function a Gaussian's standard deviation of 1.2 meV, which is four spacings of the lower half of the modes. The modes have Bose–Einstein statistics, and the structure is frozen at every temperature. Anharmonicity, the long free paths of sound waves, any electrons' heat and a film's interfaces are left out.", "known_error": "It usually reads low, and it failed its check on films. For about 55 bulk oxide glasses at room temperature, it gave a median 0.8 of the measured value, and 0.65 to 1.1 for eight in ten. About a quarter of those were measured as diffusivities, which we multiplied by our own heat capacities. For 19 oxide and nitride films the median was 0.8 too, but that range was 0.5 to 1.6, and it predicted the changes between one laboratory's films no better than assuming none. In–Zn and In–Ga–Zn oxides read 0.45 to 0.75, and no oxide of Hf or Zr could be checked. Other temperatures are nearly unchecked, and the cold values can be much lower still, as Si₃N₄'s was at 100 K.", "at_300_k_w_per_m_k": 1.03, "along_x_y_and_z_at_300_k_w_per_m_k": [0.981, 1.03, 1.08], "by_temperature_w_per_m_k": {"100 K": 0.473, "150 K": 0.685, "200 K": 0.84, "250 K": 0.951, "300 K": 1.03, "400 K": 1.13, "500 K": 1.19, "600 K": 1.22}}, "dielectric_response": {"method": "Perturbation theory in r²SCAN+rVV10 by our DFT code, on a shifted 2×2×2 mesh, with the ions' part from the harmonic modes at Γ. One soft mode can dominate that part in a cell.", "known_error": "These weren't themselves checked against measurements. In 356 oxide cells both constants were a median 2% above those of a method in VASP, whose static constant erred by about 25% against measured oxides. That one was 1.6 to 1.8 times too high for five of nine films with much La or Zr, and only 0.4 to 0.6 of the four highest measured constants, those of Nb₂O₅, SrTa₂O₆, LaLuO₃ and a bismuth borate.", "electronic_dielectric_constant": 5.15, "static_dielectric_constant": 23.6, "mean_born_charges_e": {"O": -2.57, "Te": 4.63, "Ti": 5.24}}, "run_times": ["r²SCAN+rVV10 relaxation, perturbation theory with a field and Allen–Feldman sums in our DFT code (102 atoms): 595 s on 16 vCPUs (AMD EPYC)."]}